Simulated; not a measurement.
{"formula": "RhSb3", "space_group": "Im-3", "property": "relaxed structure and ground state", "method": {"name": "optB88-vdW", "program": "VASP 6.6.1", "in_general": "The crystal is relaxed with density functional theory in VASP, a plane-wave PAW code, using optB88-vdW, a nonlocal van der Waals functional, with spin. DFT starts from a learned potential's guess (PET-MAD or PET-OMat) where that lies near the starting structure, and from the starting structure too where the guess goes far. A few collinear magnetic orders are tried wherever a moment survives, and the relaxation keeps the starting symmetry unless such an order lowers it. All this is at 0 K, for perfectly ordered crystals, without zero-point energy, spin–orbit coupling or a Hubbard U. VASP gives the energies, forces and stresses, and our own optimiser moves the atoms and the cell, with the stress corrected for the finite cutoff."}, "values": {"volume_Å3_per_atom": 25.86, "density_g_per_cm3": 7.52, "formation_energy_eV_per_atom": -0.341, "band_gap_eV": 0.0, "magnetic_order": "none"}, "structure": {"cell": {"a": 9.389}, "sites": [["Rh", "8c", 0.25, 0.25, 0.25], ["Sb", "24g", 0, 0.1544, 0.3394]], "relaxed_in": "optB88-vdW", "starting_structure": "a measured one from the Crystallography Open Database", "before_relaxation": {"space_group": "Im-3", "cell": {"a": 9.232}, "sites": [["Rh", "8c", 0.25, 0.25, 0.25], ["Sb", "24g", 0, 0.1517, 0.342]]}}, "measured": ["Measured at an unlisted temperature: a = 9.232 Å (Acta Chemica Scandinavica A 28, 99, 1974; COD 9015265). The relaxed volume is 5.2% larger. In the measured cell, the relaxed fractional coordinates put every atom within 0.04 Å of its measured place."], "notes_on_the_results": {"notes": ["Relaxed RhSb₃: space group Im-3, 16 atoms in the primitive cell, 25.86 Å³ per atom, 7.52 g/cm³", "Neighbours: Rh has 6 Sb at 2.65 Å [octahedron, angles 85 to 95°]. Sb has 2 Rh at 2.65 Å and 2 Sb at 2.90 and 3.01 Å.", "Formation energy: −0.341 eV per atom, from fcc Rh (space group Fm-3m) and rhombohedral Sb (space group R-3m).", "Magnetism: no moments survive from a start with parallel spins.", "Band gap (optB88-vdW): none, or under 0.05 eV, as the valence and conduction bands touch or nearly do. The density of states at the Fermi level, averaged over about 0.1 eV, is under 0.02 per eV per atom."]}, "run_times": {"this_calculation": ["VASP, optB88-vdW single point, 2 runs (16 atoms): 84 s (3×3×3 k-mesh, spin-polarised, light settings) and 3.6 min (5×5×5 k-mesh) on 32 vCPUs.", "The learned potential PET-OMat, finite-difference Hessian to precondition DFT's relaxation (16 atoms): 13 s on 4 vCPUs (AMD EPYC).", "VASP, optB88-vdW relaxation (16 atoms, 4×4×4 k-mesh, 3 steps): 4.5 min on 32 vCPUs (Intel Xeon).", "VASP, optB88-vdW single point with band energies (16 atoms, 5×5×5 k-mesh, bands at 94 k-points): 15 min on 32 vCPUs (AMD EPYC).", "Together these used 13 vCPU-hours."]}}